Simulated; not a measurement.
{"formula": "Mn4Co8Al3Ge", "space_group": "R-3m", "property": "relaxed structure and formation energy", "method": {"name": "r²SCAN", "program": "dft", "known_error": "On magnetic metals in our tests, it missed measured formation enthalpies by 0.08 eV per atom and volumes by 2% on average. Its competing phases and elements may have used any of our builds. Put on one zero, their energies agreed within 0.13 meV per atom in nine of ten, but about one magnetic run in fifty ended in another state."}, "notes": ["A learned potential took the relaxation's first steps, and DFT finished it. No distortion of lower symmetry was looked for, except any that an order of spins or orbitals brings, so the crystal may be unstable against one.", "The hull is built from a list of measured and predicted phases of these elements, in the same method. Most of those were relaxed by a learned potential and then loosely by DFT, which in a few left the potential's cell as it was.", "In our tests the cohesive energies of 22 transition metals missed by 0.4 eV per atom on average, and a compound carries its elements' errors in proportion.", "The states at the Fermi level are averaged over about 0.1 eV.", "A label such as Mn1 counts that element's sites, in the structure's order.", "Our list of phases has no other structure of this formula, so none was compared.", "r²SCAN puts the magnetic metals Cr, Fe and Co too low in energy beside many of their compounds, so one that has been made can seem unstable, most of all where that element is among its competing phases. In our tests, the formation energies of CoSb, Co₂P, Zr₂Co, HfCo₂, FeGe, FeSi and Cr₃Si lay about 0.1 to 0.2 eV per atom above measured ones, but those of Pt's alloys with Cr or Fe (CrPt₃, FePt, FePt₃ and Fe₃Pt) lay about as far below.", "r²SCAN can give a metal moments that are too large, or that the real one lacks, and can choose the wrong order."], "caution": "Some of these results are doubtful; see the notes after them.", "structure": {"cell": {"a": 4.007, "c": 39.257}, "sites": [["Mn", "6c", 0, 0, 0.1242], ["Mn", "6c", 0, 0, 0.375], ["Co", "6c", 0, 0, 0.0625], ["Co", "6c", 0, 0, 0.1871], ["Co", "6c", 0, 0, 0.3125], ["Co", "6c", 0, 0, 0.438], ["Al", "3a", 0, 0, 0], ["Al", "6c", 0, 0, 0.2502], ["Ge", "3b", 0, 0, 0.5]], "relaxed_in": "r²SCAN", "before_relaxation": {"source": "a guess, made by putting other elements into another crystal's structure, and relaxing or resizing it with learned potentials", "space_group": "R-3m", "cell": {"a": 4.005, "c": 39.24}, "sites": [["Mn", "6c", 0, 0, 0.1244], ["Mn", "6c", 0, 0, 0.375], ["Co", "6c", 0, 0, 0.0624], ["Co", "6c", 0, 0, 0.1871], ["Co", "6c", 0, 0, 0.3125], ["Co", "6c", 0, 0, 0.438], ["Al", "3a", 0, 0, 0], ["Al", "6c", 0, 0, 0.2501], ["Ge", "3b", 0, 0, 0.5]]}}, "values": {"formation_energy_eV_per_atom": -0.341, "energy_above_hull_meV_per_atom": 3, "cohesive_energy_eV_per_atom": 4.43, "band_gap_eV": 0.0, "states_at_fermi_level_per_eV_per_atom": 0.42, "unenhanced_sommerfeld_coefficient_mJ_per_K2_per_mol_of_atoms": 0.99, "density_g_per_cm3": 7.71, "volume_Å3_per_atom": 11.37, "magnetic_order": "ferromagnetic", "kind_of_order_is_decided_in_this_method": false, "net_moment_μB_per_formula_unit": 17.33, "dimensions_of_bonding": 3, "is_polar": false, "nearest_neighbours_Å": {"Mn–Co": 2.42, "Co–Ge": 2.43, "Co–Al": 2.45}, "neighbours": {"Mn1": "8 Co (1 at 2.42, 3 at 2.44 and 4 at 2.47 Å), 3 Al at 2.82 Å and 3 Ge at 2.85 Å", "Mn2": "8 Co (7 at 2.45 and 1 at 2.47 Å) and 6 Al at 2.83 Å", "Co1 and Co3": "4 Mn at 2.42 to 2.45 Å, 4 Al at 2.45 Å and 6 Co at 2.83 to 2.84 Å", "Co2": "3 Ge at 2.45 Å, 4 Mn at 2.47 Å, 1 Al at 2.48 Å and 6 Co (3 at 2.82 and 3 at 2.83 Å)", "Co4": "1 Ge at 2.43 Å, 4 Mn (3 at 2.44 and 1 at 2.47 Å), 3 Al at 2.46 Å and 6 Co (3 at 2.83 and 3 at 2.84 Å)", "Al1 and Al2": "8 Co at 2.45 to 2.48 Å and 6 Mn at 2.82 to 2.83 Å", "Ge": "8 Co (2 at 2.43 and 6 at 2.45 Å) and 6 Mn at 2.85 Å"}, "shortest_distances_of_other_pairs_Å": {"Mn–Mn": 3.98, "Al–Al": 4.0}, "lowest_mixture_of_other_formulas": [{"formula": "Mn2Co4AlGe", "space_group": "R-3m", "share_of_atoms": 0.5, "formation_energy_eV_per_atom": -0.327, "structure_is_by_analogy": true}, {"formula": "CoAl", "space_group": "Pm-3m", "share_of_atoms": 0.25, "formation_energy_eV_per_atom": -0.537, "structure_is_from": "the Materials Project"}, {"formula": "MnCo2", "space_group": "Cmmm", "share_of_atoms": 0.125, "formation_energy_eV_per_atom": -0.151, "structure_is_from": "our own calculations"}, {"formula": "Mn2Co", "space_group": "I4/mmm", "share_of_atoms": 0.125, "formation_energy_eV_per_atom": -0.227, "structure_is_from": "our own calculations"}], "energy_above_that_mixture_meV_per_atom": 3}, "notes_on_the_results": {"notes": ["The formation energy is relative to antiferromagnetic δ-Mn (lower in r²SCAN than its usual form), ferromagnetic fcc Co (lower in r²SCAN than its usual form), fcc Al and diamond Ge.", "The relaxed crystal is itself among the listed phases, one built by analogy with a form of Mn₄Co₈Ga₃Ge.", "The magnetic order is undecided, since the lowest states are too close to rank with confidence."]}, "run_times": {"relaxation_and_ground_state": ["The learned potential PET-OMat, first guess at the structure, which DFT may not use (16 atoms): 12 s on 4 vCPUs (AMD EPYC).", "r²SCAN single point, 2 runs (16 atoms): 12 s (256 k-points, light settings) and 21 s (64 k-points, spin-polarised) on 4 vCPUs (AMD EPYC).", "r²SCAN single point, 56 runs (spin-polarised): from 7 s (16 atoms, 256 k-points, light settings) to 76 s (16 atoms, 1,352 k-points) on 16 vCPUs (AMD EPYC), summing to 21 min.", "r²SCAN relaxation, 6 runs (spin-polarised): from 20 s (16 atoms, 256 k-points, 6 steps) to 2.3 min (64 atoms, 60 k-points, 7 steps) on 16 vCPUs (AMD EPYC), summing to 4.4 min.", "r²SCAN single point with band energies, 2 runs (16 atoms, 1,352 k-points, spin-polarised): 51 s (bands at 111 k-points) and 52 s (bands at 8 k-points) on 16 vCPUs (AMD EPYC).", "Together these used 7.2 vCPU-hours."]}}